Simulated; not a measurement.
{"formula": "RbLiAmO3", "space_group": "Cmcm", "property": "Bader charges", "method": {"name": "r²SCAN, with Bader's analysis of the density", "program": "our DFT code", "known_error": "In our tests on over 100 crystals, our DFT code's and VASP's mean charges of an element differed by 0.01 e in the median, and by about 0.3 e at most, in perchlorates, where our DFT code's match a calculation with all the electrons."}, "notes": ["Sites are numbered by element in the order of the structure's list, and are given only where an element's atoms differ by 0.05 e or more.", "A Bader charge is not an oxidation state: in a salt it's usually smaller, and in an alloy it also counts how the atoms share the space.", "Our own script averages the atoms' charges, and gives any maximum of the density on a bond between two like atoms of a non-metal or metalloid to those atoms.", "Electrons between the atoms, as in an electride, count as an atom's unless the density has a maximum there.", "The values leave out spin–orbit coupling.", "The remaining notes are on the crystal's structure and ground state.", "Nearly all the compounds of Am from which the hull is built are copies of like elements' compounds, so a missing competing phase is likelier than usual.", "A partly filled 5f shell has several states in r²SCAN, and a calculation can end in one that is up to 0.1 eV per atom above the lowest, with another gap and another ranking of the magnetic orders. In our tests against measurement, r²SCAN bound trivalent americium too weakly, by about 0.8 eV for each Am atom, and tetravalent by 0.4. So it can make americium divalent where it really isn't.", "r²SCAN can give a metal moments that are too large, or that the real one lacks, and can choose the wrong order."], "caution": "The crystal's structure or ground state is in some doubt; see the notes after the results.", "structure": {"cell": {"a": 3.517, "b": 12.221, "c": 8.91}, "sites": [["Rb", "4c", 0, 0.2666, 0.25], ["Li", "4c", 0, 0.5424, 0.25], ["Am", "4a", 0, 0, 0], ["O", "4c", 0, 0.9662, 0.25], ["O", "8f", 0, 0.3948, 0.5541]], "relaxed_in": "r²SCAN", "starting_structure": "a guess, made by putting other elements into another crystal's structure, with its cell estimated from like compounds, by learned potentials and a fit to DFT's volumes"}, "values": {"mean_charges_e": {"Rb": 0.84, "Li": 0.87, "Am": 2.2, "O": -1.3}, "charges_of_unlike_sites_e": {"O1": -1.35, "O2": -1.28}, "mean_basin_volumes_Å3": {"Rb": 25.7, "Li": 2.8, "Am": 16.7, "O": 16.8}}, "ground_state": {"method": "r²SCAN", "program": "our DFT code", "energy_above_hull_meV_per_atom": 0, "magnetic_order": "ferromagnetic", "kind_of_order_is_decided_in_this_method": false}, "notes_on_the_results": {"notes": ["The remaining notes are on the crystal's structure and ground state.", "The ground state's moments on americium are the spins alone, without the orbital moments that spin–orbit coupling brings. The real moments on americium, and their order, may be quite different, or they may vanish.", "The magnetic order is undecided, since the lowest states are too close to rank with confidence.", "r²SCAN puts the filled 5f levels of americium too high and the empty ones too low, which can close a gap, and then makes its magnetic order unreliable. Such salts are usually insulators, so the real crystal may well have a gap."]}, "run_times": {"this_property": ["Our DFT code, r²SCAN single point with Bader charges (12 atoms, 540 k-points, spin-polarised): 86 s on 16 vCPUs (Intel Xeon)."]}}